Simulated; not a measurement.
{"formula": "SrTh(BO3)2", "space_group": "R-3", "property": "relaxed structure and formation energy", "method": {"name": "r²SCAN", "program": "our DFT code", "known_error": "On oxides and halides in our tests, it missed measured formation enthalpies by 0.07 eV per atom and volumes by 1% on average. Its competing phases and elements may have used any of our builds. Put on one zero, their energies agreed within 0.13 meV per atom in nine of ten, but about one magnetic run in fifty ended in another state."}, "notes": ["A learned potential took the relaxation's first steps, and DFT finished it. No distortion of lower symmetry was looked for, except any that an order of spins or orbitals brings, so the crystal may be unstable against one.", "The values with spin–orbit coupling rest on a further run, with no atom moved. All the others leave it out. In our tests on ThN and ThTe, the coupling raised the formation energy by 0.01 eV per atom in our DFT code, but by 0.06 and 0.03 in VASP.", "The hull is built from a list of measured and predicted phases of these elements, in the same method. Most of those were relaxed by a learned potential and then loosely by DFT, which in a few left the potential's cell as it was.", "In our tests the cohesive energies of Th to Cm missed by up to 1 eV per atom.", "The formation energy is relative to fcc Sr (ferromagnetic in r²SCAN, unlike the real metal; the moments lower that metal by about 8 meV per Sr atom), fcc Th, α-rhombohedral B and O₂ molecules.", "Our list of phases has no other structure of this formula, so none was compared.", "Thorium has no stable isotope, so this crystal is radioactive.", "The gap in r²SCAN is typically 20 to 30% too narrow, by our tests."], "structure": {"cell": {"a": 5.177, "c": 17.907}, "sites": [["Sr", "3a", 0, 0, 0], ["Th", "3b", 0, 0, 0.5], ["B", "6c", 0, 0, 0.246], ["O", "18f", 0.0224, 0.2768, 0.2457]], "relaxed_in": "r²SCAN", "before_relaxation": {"source": "a calculated one from the Alexandria database", "space_group": "R-3", "cell": {"a": 5.218, "c": 18.034}, "sites": [["Sr", "3a", 0, 0, 0], ["Th", "3b", 0, 0, 0.5], ["B", "6c", 0, 0, 0.2456], ["O", "18f", 0.0257, 0.2781, 0.2454]]}}, "values": {"formation_energy_eV_per_atom": -3.249, "energy_above_hull_meV_per_atom": 56, "cohesive_energy_eV_per_atom": 6.96, "band_gap_eV": 5.33, "gap_is_direct": true, "least_direct_gap_eV": 5.33, "density_g_per_cm3": 5.24, "volume_Å3_per_atom": 13.85, "magnetic_order": "none", "formation_energy_with_spin_orbit_eV_per_atom": -3.25, "band_gap_with_spin_orbit_eV": 5.29, "least_direct_gap_with_spin_orbit_eV": 5.29, "dimensions_of_bonding": 3, "is_polar": false, "nearest_neighbours_Å": {"B–O": 1.38, "Th–O": 2.33, "Sr–O": 2.55}, "neighbours": {"Sr": "6 O at 2.55 Å [SrO₆ octahedron, angles 86 to 94°]", "Th": "6 O at 2.33 Å [ThO₆ octahedron, angles 87 to 93°]", "B": "3 O at 1.38 Å", "O": "1 B at 1.38 Å, 1 Th at 2.33 Å and 1 Sr at 2.55 Å"}, "lowest_mixture_of_other_formulas": [{"formula": "SrB2O4", "space_group": "P2_1/c", "share_of_atoms": 0.7, "formation_energy_eV_per_atom": -2.923, "structure_is_by_analogy": true}, {"formula": "ThO2", "space_group": "Fm-3m", "share_of_atoms": 0.3, "formation_energy_eV_per_atom": -4.194, "structure_is_from": "the Materials Project"}], "energy_above_that_mixture_meV_per_atom": 56}, "notes_on_the_results": {"notes": ["Through its 6 O, Sr shares corners with 6 Th and 6 B. Through its 6 O, Th shares corners with 6 Sr and 6 B. Through its 3 O, B shares corners with 3 Sr and 3 Th.", "The SrB₂O₄ in the mixture lies 7 meV per atom below a measured form, which is in space group Pbcn (COD 2004652).", "No moments survive from a start with parallel spins.", "The band gap is direct, at Γ."]}, "run_times": {"relaxation_and_ground_state": ["The learned potential PET-MAD, first guess at the structure, which DFT may not use (10 atoms): 16 s on 4 vCPUs (AMD EPYC).", "Our DFT code, r²SCAN single point, 3 runs (10 atoms): from 7 s (50 k-points) to 15 s (81 k-points, spin-polarised) on 4 vCPUs (Intel Xeon), summing to 35 s.", "Our DFT code, r²SCAN relaxation (10 atoms, 81 k-points, 6 steps): 13 s on 4 vCPUs (Intel Xeon).", "Our DFT code, r²SCAN single point with band energies, 2 runs (10 atoms, 81 k-points): 7 s (bands at 88 k-points) and 10 s (bands at 3 k-points) on 4 vCPUs (Intel Xeon).", "Our DFT code, r²SCAN+SOC single point with band energies (10 atoms, 50 k-points, bands at 7 k-points): 6 s on 4 vCPUs (Intel Xeon).", "Together these used 5.8 vCPU-minutes."]}}